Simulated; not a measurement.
{"title": "Selective deposition: binding and first reactions of toluidine [p-toluidine] on bare Cu(111)", "notation": "A star marks what is bound to the surface.", "series": [{"series": "Selective deposition: toluidine [p-toluidine] on each surface", "what_changes": "the surface"}, {"series": "Selective deposition: each inhibitor on bare Cu(111)", "what_changes": "the inhibitor"}], "method": {"slab": "The slab was cut from the bulk crystal, with 4 atomic layers. The lowest 2 are held at the bulk's places. For this record DFT relaxed all but the 32 held atoms of the slab's 64 (Cu₆₄), in a periodic cell of 10.07 by 10.07 Å at 120° (0.88 nm²) that is 27.5 Å high.", "dft": "Plane-wave PAW DFT, with a cutoff of 510 eV (around which the plane waves fade out), a 4×4 mesh of k-points shifted from Γ by 0.5 and 0.5 of a step, Gaussian smearing of 0.2 eV and a dipole correction. Each gas is one molecule in a box, at the same cutoff. Structures were converged on r²SCAN+rVV10's own forces, to 0.03 eV/Å unless a doubt says otherwise, by our optimiser, in which a learned potential only chooses the next point. Each energy is then a single point with a search for lower electronic states, magnetic ones included. The values in optB88-vdW, rev-vdW-DF2 and RPBE are such single points on r²SCAN+rVV10's structures, and not those methods' own minima or saddles. RPBE has no dispersion term, so can put a state that dispersion binds, as it does a large adsorbed molecule, far too high.", "search_for_poses": "Poses of the whole molecule were proposed by the learned potential PET-MAD-S 1.6.0 and another learned potential, from 240 starts and by brief heating. DFT relaxed 6 of the lowest. The bound state is the lowest that stayed whole, of those and of the reactions' own starts, and a lower one may exist.", "search_for_reactions": "The sorts of reaction were chosen by rule, from the molecule's groups and the face's sites. Each was searched with the potential PET-MAD (PET-MAD-S 1.6, learned from r²SCAN without spin), with D3(BJ) added, from many docked starts at a few sites of each kind and from the lowest poses, by climbing from half-made bonds and by driving them. DFT followed the likeliest paths of the likeliest sorts, going by their tops and by how firmly their products are held. A product is its own path's, and a lower one may lie at another site. A saddle has a negative curvature in DFT, and was followed down on both sides. No barrier was searched for between the gas, the bound state and a path's own start. A lower path, or another reaction altogether, may exist.", "warnings": "The optimiser's points go through the program's interface for dynamics, which can warn of a trajectory's energy whenever the search jumps to an unrelated structure. A real change of electronic state at a given structure shows against its single point, and is then listed as a doubt.", "states": "All of these are r²SCAN+rVV10's, unless a key names another method. An atom's number is its place in the cell, and a bonded neighbour is any atom within about 1.3 times the sum of the covalent radii, which at a saddle can be a mere contact. Energies count from the surface before the step, with any arriving gas far away. An imaginary wavenumber is from DFT's curvature along a direction that the optimiser's model gave, so its size is a lower limit. Where a molecule has no bound empty level, its LUMO is a state of its box. A d band's centre is taken from 10 eV below the Fermi level to 5 eV above. The dipole is the whole cell's, and is positive where its positive end is on top. Lists of vibrations hold the other atoms still, and so can give a smaller imaginary one. Positions are those of the molecule and the atoms that hold it, with the vacuum along +z."}, "known_errors": ["This method's transition states missed our check against measurements: r²SCAN+rVV10 put 18 of 19, mostly of small molecules on silicon and metals, lower against the gas than experiments do, and was off by 0.38 eV on average (76% of their mean size, or 3.7 decades in a rate at 250 °C), and rev-vdW-DF2 by 0.30 eV (59%). A second check judged r²SCAN+rVV10's mean errors by pass marks that we fixed beforehand. Its measurements are mostly of small molecules, and its desorptions mostly of weakly bound ones, near 200 K. The 55 free-energy barriers to desorption from metals were 22% off, mostly too high, which passes, but is no better than guessing one value for all (rev-vdW-DF2 was 30% off, mostly too low, and misses). Without Au and Ag r²SCAN+rVV10's error is 32%, which would miss. The 31 on bare oxides and graphite were 18% off, which passes (rev-vdW-DF2 was 29% off, and misses). The 20 prefactors of desorption were 1.5 decades off, mostly too high, which only just passes, but is no better than guessing one value for all. The 16 free-energy barriers to a first reaction on metals were 26% off, mostly too low, which misses (rev-vdW-DF2 was 26% off, mostly too low, and misses). The 14 free-energy barriers to a layer's decomposition on metals were 51% off, mostly too high, which misses, and is no better than guessing one value for all (rev-vdW-DF2 was 50% off, and misses). The worst was four times too high, in a perfect layer that left its fragments no free site, and 3 more layers gave no value. The 10 chances that a precursor reacts at a collision were 4.2 decades off, too high in 8, which misses, and is no better than guessing one value for all (rev-vdW-DF2 was 4.0 decades off, too high in 8, and misses). About half of those references are our estimates from the dose that saturates a face, whereas the calculation is for its best site. The 12 chances that H₂ or CH₄ reacts at a collision with a metal were 1.6 decades off, too high in 12, which passes (rev-vdW-DF2 was 1.0 decades off, too high in 10, and passes). The 43 full layers' densities were 27% off, which misses. On metals the outcome was right for 42 of 43 molecules that react on heating, and 18 of 27 that leave whole, which misses. Another 5 of its slowest cases hadn't ended. No rate was checked for a precursor of Mo, Ru or Hf, on a native oxide, or for any precursor on a layer.", "In r²SCAN+rVV10, 39 bound states moved by 0.02 eV on average (1% of the binding), and by 0.2 eV at most. The tops of 34 fastest reactions moved by 0.11 eV (11% of the barrier): four were lower by 0.1 to 0.5 eV, and three were higher, the worst by 0.8 and 1.2 eV. Once a slower reaction's top fell by 0.5 eV, which made it the fastest. Both searches share their potentials and their rules for sites, so they can miss the same path.", "Outside the rates, energies are electronic ones, extrapolated to no smearing, with no zero-point, thermal or entropy terms and no spin–orbit coupling. They hold for this slab and coverage, and the slab's size wasn't varied for this case.", "The face is one ideal slab, without steps, defects or impurities other than any that its description names, and it carries one such molecule in each cell.", "These are calculated steps on ideal slabs, and no forecast of whether or where a film grows, even where the methods agree. A rule that we built on such steps called 22 of 50 published cases of selective deposition rightly (44%), where always saying “no selectivity” gets 25."], "binding": {"value": {"quantity": "adsorption energy, which is negative where it binds. With its sign turned it's the barrier to desorption, if none lies in the way of adsorption", "eV": {"r²SCAN+rVV10": -1.32, "optB88-vdW": -1.1, "rev-vdW-DF2": -0.98, "RPBE": 0.55}, "agreement": "The slab's 3 methods with dispersion agree on the sign, and span 0.34 eV, or 26% of r²SCAN+rVV10's value. RPBE, without dispersion, has the opposite sign to r²SCAN+rVV10."}, "relaxed_poses_above_the_lowest_in_r²SCAN+rVV10_eV": "0.00, 0.01, 0.01, 0.10, 0.10, 0.11. These are the relaxations' own energies, before any search for a lower magnetic state.", "held_by": "1 bond between its N and the face's Cu", "shortest_distances_Å": {"its N to the face's Cu": 2.19}, "states": {"the surface alone": {"bonded_neighbours_Å": {"Cu50": "9 Cu at 2.50 to 2.52", "Cu62": "9 Cu at 2.50 to 2.52"}, "bader_charges_e": {"Cu50": -0.03, "Cu62": -0.03}, "work_function_eV": 4.93, "d_band_centres_from_the_fermi_level_eV": {"Cu50": -2.64, "Cu62": -2.64}, "dipole_e_Å": 0.0}, "the free molecule": {"bonded_neighbours_Å": {"N70": "H78 1.01, H79 1.01, C69 1.39", "C71": "H80 1.09, C72 1.39, C69 1.40"}, "bader_charges_e": {"N70": -1.15, "C71": -0.02}, "homo_lumo_gap_eV": {"r²SCAN+rVV10": 4.11}}, "the bound molecule": {"bonded_neighbours_Å": {"Cu50": "N70 2.19, 9 Cu at 2.52 to 2.57", "Cu62": "9 Cu at 2.48 to 2.57", "N70": "H78 1.01, H79 1.01, C69 1.42, Cu50 2.19", "C71": "H80 1.09, C72 1.39, C69 1.40"}, "bader_charges_e": {"Cu50": 0.13, "Cu62": 0.02, "N70": -1.14, "C71": -0.05, "sum over the atoms from the gas": 0.04}, "work_function_eV": 3.6, "dipole_e_Å": 0.65}}, "vibrations": {"method": "r²SCAN+rVV10, harmonic, with imaginary wavenumbers written as negative", "moving_atoms": "C7H9N", "zero_point_energy_less_the_reactants_eV": 0.03, "wavenumbers_per_cm": [3570, 3475, 3155, 3151, 3140, 3138, 3078, 3064, 2997, 1631, 1625, 1600, 1531, 1479, 1466, 1437, 1393, 1371, 1337, 1256, 1229, 1196, 1145, 1091, 1049, 1029, 997, 950, 930, 864, 833, 818, 792, 742, 705, 651, 509, 507, 469, 406, 392, 348, 300, 214, 127, 99, 94, 69, 64, 48, 22]}, "positions_Å": "Cu50 -1.25 8.01 12.25; Cu62 -3.81 8.01 12.13; C65 -6.19 5.17 15.52; C66 -4.92 5.90 15.25; C67 -3.70 5.22 15.15; C68 -2.51 5.89 14.92; C69 -2.50 7.28 14.80; N70 -1.32 7.96 14.44; C71 -3.70 7.98 14.91; C72 -4.89 7.29 15.13; H73 -6.17 4.17 15.08; H74 -6.37 5.06 16.60; H75 -7.05 5.69 15.10; H76 -3.69 4.14 15.22; H77 -1.58 5.34 14.84; H78 -0.47 7.49 14.73; H79 -1.29 8.93 14.73; H80 -3.71 9.07 14.83; H81 -5.82 7.85 15.19"}, "reactions": [{"sort": "scission of one of its C–H bonds", "equation": "toluidine → C₇H₈N* + H*, by C–H scission", "reacting_bonds": {"where_the_path's_search_began": "at a C bonded to one C and three H, with the molecule's H brought to a Cu atom bonded to nine Cu, and its C to a Cu atom bonded to nine Cu", "bonds_to_break": ["C65–H74"], "pairs_that_the_search_drew_together": ["H74–Cu55", "C65–Cu56"]}, "outcome": "One saddle was found on the path.", "values": [{"quantity": "barrier, from the bound molecule to the highest saddle", "eV": {"r²SCAN+rVV10": 1.32, "optB88-vdW": 1.58, "rev-vdW-DF2": 1.42, "RPBE": 1.82}, "agreement": "The slab's 3 methods with dispersion span 0.26 eV, or 20% of r²SCAN+rVV10's value."}, {"quantity": "energy of the highest saddle, from the reactants apart", "eV": {"r²SCAN+rVV10": -0.01, "optB88-vdW": 0.48, "rev-vdW-DF2": 0.44, "RPBE": 2.37}, "agreement": "The slab's 3 methods with dispersion lie on both sides of zero, and span 0.49 eV."}, {"quantity": "reaction energy with all the products on the surface, from the reactants apart", "eV": {"r²SCAN+rVV10": -0.82, "optB88-vdW": -0.07, "rev-vdW-DF2": -0.17, "RPBE": 1.9}, "agreement": "The slab's 3 methods with dispersion agree on the sign, and span 0.75 eV, or 91% of r²SCAN+rVV10's value. RPBE, without dispersion, has the opposite sign to r²SCAN+rVV10."}], "states": [{"state": "the path's start", "is": "a minimum", "energy_eV": -1.18, "lengths_Å": {"C65–H74": 1.1, "H74–Cu55": 2.67, "C65–Cu56": 3.51}, "bonded_neighbours_Å": {"Cu55": "9 Cu at 2.49 to 2.53", "Cu56": "9 Cu at 2.48 to 2.55", "C65": "H75 1.09, H73 1.09, H74 1.10, C66 1.50", "H74": "C65 1.10"}, "bader_charges_e": {"Cu55": -0.03, "Cu56": 0.01, "C65": 0.03, "H74": 0.01, "sum over the atoms from the gas": 0.03}, "work_function_eV": 4.08, "dipole_e_Å": 0.42}, {"state": "the saddle", "is": "a saddle", "energy_eV": -0.01, "lengths_Å": {"C65–H74": 1.84, "H74–Cu55": 1.74, "C65–Cu56": 2.35}, "imaginary_wavenumber_per_cm": 296, "bonded_neighbours_Å": {"Cu55": "H74 1.74, 9 Cu at 2.47 to 2.55", "Cu56": "H74 1.70, C65 2.35, 9 Cu at 2.53 to 2.64", "C65": "H73 1.08, H75 1.08, C66 1.42, Cu56 2.35", "H74": "Cu56 1.70, Cu60 1.74, Cu55 1.74"}, "bader_charges_e": {"Cu55": 0.04, "Cu56": 0.2, "C65": -0.11, "H74": -0.19, "sum over the atoms from the gas": -0.25}, "work_function_eV": 3.74, "dipole_e_Å": 0.59, "other_bonds_since_the_reactants": "Cu52–C67, Cu53–C72 and Cu60–H74 formed"}, {"state": "the path's end", "is": "a minimum", "energy_eV": -0.82, "lengths_Å": {"C65–H74": 3.08, "H74–Cu55": 1.72, "C65–Cu56": 2.5}, "bonded_neighbours_Å": {"Cu55": "H74 1.72, 9 Cu at 2.48 to 2.55", "Cu56": "H74 1.76, 9 Cu at 2.48 to 2.59", "C65": "H75 1.09, H73 1.09, C66 1.45, Cu52 2.16", "H74": "Cu60 1.70, Cu55 1.72, Cu56 1.76"}, "bader_charges_e": {"Cu55": 0.06, "Cu56": 0.17, "C65": -0.24, "H74": -0.32, "sum over the atoms from the gas": -0.64}, "work_function_eV": 3.78, "dipole_e_Å": 0.57, "other_bonds_since_the_reactants": "Cu49–C71, Cu52–C65, Cu52–C66, Cu56–H74, Cu60–H74 and Cu64–C68 formed"}], "vibrations_at_its_top": {"method": "r²SCAN+rVV10, harmonic, with imaginary wavenumbers written as negative", "moving_atoms": "C7H9CuN", "zero_point_energy_less_the_reactants_eV": -0.2, "wavenumbers_per_cm": [3548, 3443, 3221, 3157, 3155, 3145, 3144, 3125, 1637, 1578, 1511, 1500, 1467, 1431, 1368, 1323, 1311, 1285, 1178, 1144, 1111, 1081, 997, 997, 909, 901, 894, 854, 823, 789, 787, 779, 683, 677, 654, 627, 526, 461, 423, 384, 378, 329, 311, 230, 167, 163, 144, 141, 133, 80, 70, 50, 44, -331]}, "positions_Å": {"the saddle": "Cu52 1.20 3.59 12.25; Cu53 2.52 5.89 12.25; Cu55 5.04 1.44 12.14; Cu56 3.79 3.63 12.34; Cu60 6.30 3.64 12.14; C65 4.19 3.40 14.65; C66 2.97 4.10 14.57; C67 1.71 3.42 14.55; C68 0.51 4.12 14.64; C69 0.49 5.53 14.74; N70 -0.68 6.20 15.01; C71 1.72 6.22 14.64; C72 2.93 5.54 14.55; H73 4.17 2.36 14.94; H74 5.09 2.87 13.13; H75 5.08 3.95 14.93; H76 1.70 2.34 14.65; H77 -0.42 3.57 14.76; H78 -1.53 5.72 14.73; H79 -0.70 7.17 14.74; H80 1.72 7.30 14.76; H81 3.86 6.08 14.65", "the path's end": "Cu49 0.00 5.89 12.24; Cu52 1.30 3.62 12.19; Cu55 5.04 1.45 12.17; Cu56 3.77 3.63 12.25; Cu60 6.25 3.63 12.15; Cu64 -1.32 3.59 12.23; C65 2.18 3.10 14.10; C66 0.92 3.81 14.31; C67 -0.33 3.13 14.38; C68 -1.53 3.82 14.57; C69 -1.55 5.23 14.71; N70 -2.71 5.89 15.04; C71 -0.33 5.93 14.59; C72 0.88 5.24 14.40; H73 2.17 2.06 14.43; H74 5.10 2.87 13.14; H75 3.06 3.63 14.46; H76 -0.33 2.05 14.44; H77 -2.45 3.26 14.75; H78 -3.57 5.42 14.79; H79 -2.74 6.87 14.80; H80 -0.31 6.99 14.78; H81 1.82 5.78 14.46"}}, {"sort": "scission of its N–H bond", "equation": "toluidine → C₇H₈N* + H*, by N–H scission", "reacting_bonds": {"where_the_path's_search_began": "with the molecule's H brought to a Cu atom bonded to nine Cu, and its N to a Cu atom bonded to nine Cu", "bonds_to_break": ["N70–H78"], "pairs_that_the_search_drew_together": ["H78–Cu60", "N70–Cu59"]}, "outcome": "One saddle was found on the path. The product has a lower form, which a learned potential found and DFT relaxed, and the way to it wasn't calculated. The reaction energy is that form's.", "values": [{"quantity": "barrier, from the bound molecule to the highest saddle", "eV": {"r²SCAN+rVV10": 1.35, "optB88-vdW": 1.65, "rev-vdW-DF2": 1.5, "RPBE": 1.92}, "agreement": "The slab's 3 methods with dispersion span 0.30 eV, or 22% of r²SCAN+rVV10's value."}, {"quantity": "energy of the highest saddle, from the reactants apart", "eV": {"r²SCAN+rVV10": 0.03, "optB88-vdW": 0.55, "rev-vdW-DF2": 0.51, "RPBE": 2.47}, "agreement": "The slab's 3 methods with dispersion agree on the sign, and span 0.52 eV."}, {"quantity": "reaction energy with all the products on the surface, from the reactants apart", "eV": {"r²SCAN+rVV10": -0.94, "optB88-vdW": -0.42, "rev-vdW-DF2": -0.37, "RPBE": 1.42}, "agreement": "The slab's 3 methods with dispersion agree on the sign, and span 0.57 eV, or 61% of r²SCAN+rVV10's value. RPBE, without dispersion, has the opposite sign to r²SCAN+rVV10."}], "states": [{"state": "the saddle", "is": "a saddle", "energy_eV": 0.03, "lengths_Å": {"N70–H78": 1.63, "H78–Cu60": 1.87, "N70–Cu59": 2.43}, "imaginary_wavenumber_per_cm": 1066, "bonded_neighbours_Å": {"Cu59": "H78 1.77, 9 Cu at 2.48 to 2.59", "Cu60": "9 Cu at 2.48 to 2.55", "N70": "H79 1.02, C69 1.34", "H78": "Cu59 1.77"}, "bader_charges_e": {"Cu59": 0.13, "Cu60": 0.03, "N70": -1.12, "H78": -0.03, "sum over the atoms from the gas": -0.47}, "work_function_eV": 3.99, "dipole_e_Å": 0.47, "other_bonds_since_the_reactants": "Cu58–C71, Cu62–C66 and Cu63–C68 formed"}, {"state": "the settled product", "bonded_neighbours_Å": {"Cu59": "N70 2.01, 9 Cu at 2.50 to 2.64", "Cu60": "H78 1.74, 9 Cu at 2.50 to 2.58", "N70": "H79 1.01, C69 1.41, Cu59 2.01, Cu58 2.05", "H78": "Cu64 1.73, Cu61 1.73, Cu60 1.74"}, "bader_charges_e": {"Cu59": 0.21, "Cu60": 0.07, "N70": -1.19, "H78": -0.31}, "work_function_eV": 3.87, "dipole_e_Å": 0.53}]}], "rates": {"about": "Rates are by transition-state theory, from each named method's energies on r²SCAN+rVV10's structures, with a value for each temperature. The spread is the range of the methods' logarithms. rev-vdW-DF2 and optB88-vdW are close kin, so their agreement shows little. Gases are ideal, with their translation, rigid rotation, symmetry number and spin. Calculated vibrations are r²SCAN+rVV10's harmonic ones, of the whole molecule and of the surface's light atoms that it engages. A small imaginary one counts as real, and any under 50 cm⁻¹ is raised to that. Every site is taken to cover 0.2 nm², to match the calculated one, to ignore its neighbours and to trap each molecule that strikes it while it's empty. Desorption follows from that by detailed balance. “At once” marks a constant over kT/h, about 10¹³ s⁻¹, where this theory fails and no spread is given. A reaction's rate is how fast an unreacted site is converted for good, if that were its only reaction. A product can fall back until its by-product leaves, or until a further step uses it up, which is assumed to take a second. Only the time that a site spends unreacted is counted, so a rate can exceed that step's. An H atom that splits off an arriving molecule on a metal is assumed not to return. The rate includes the wait for a molecule, so it can't exceed the collisions, and methods that all reach that limit may still differ on the barrier. Tunnelling, other conformers and a weakly bound molecule's free gliding are left out, so the spread isn't the whole error. These are single steps on an ideal face, and not rates of growth.", "celsius": [150, 250, 350, 450], "gas_pressure_Pa": 10, "log10_collisions_with_a_site_per_second": [4.4, 4.3, 4.3, 4.3], "the_whole_molecule": {"vibrations": "calculated", "entropy_of_adsorption_J_per_mol_K_at_250_C_and_1_bar": -185, "desorption": {"log10_prefactor_per_second_at_250_C": 17.8, "arrhenius_activation_energy_eV_at_250_C": {"r²SCAN+rVV10": 1.22, "rev-vdW-DF2": 0.88, "optB88-vdW": 1.0}, "log10_rate_constant_per_second": {"r²SCAN+rVV10": [3.2, 6.0, 7.9, 9.3], "rev-vdW-DF2": [7.3, 9.3, 10.7, 11.6], "optB88-vdW": [5.8, 8.2, 9.7, 10.8], "spread": [4.1, 3.3, 2.8, 2.3]}}, "log10_share_of_sites_taken_if_it_did_not_react": {"r²SCAN+rVV10": [0.0, -1.7, -3.6, -5.0], "rev-vdW-DF2": [-2.9, -5.0, -6.4, -7.3], "optB88-vdW": [-1.5, -3.8, -5.4, -6.5], "spread": [2.9, 3.3, 2.8, 2.3]}}, "reactions": [{"equation": "toluidine → C₇H₈N* + H*, by C–H scission", "note": "By r²SCAN+rVV10 at 150 °C its H could return within a second, so its rate holds only if that H is carried off.", "vibrations": "calculated", "over_its_transition_state_from_the_bound_molecule": {"log10_prefactor_per_second_at_250_C": 12.8, "arrhenius_activation_energy_eV_at_250_C": {"r²SCAN+rVV10": 1.12, "rev-vdW-DF2": 1.23, "optB88-vdW": 1.39}, "log10_rate_constant_per_second": {"r²SCAN+rVV10": [-0.5, 2.0, 3.8, 5.0], "rev-vdW-DF2": [-1.8, 1.0, 2.9, 4.3], "optB88-vdW": [-3.7, -0.5, 1.6, 3.2], "spread": [3.2, 2.5, 2.2, 1.8]}}, "log10_reverse_rate_constant_per_second": {"r²SCAN+rVV10": [4.0, 5.9, 7.1, 8.0], "rev-vdW-DF2": [6.5, 7.8, 8.8, 9.5], "optB88-vdW": [7.1, 8.4, 9.2, 9.9], "spread": [3.1, 2.5, 2.1, 1.9]}, "log10_chance_that_a_colliding_molecule_reacts_before_it_leaves": {"r²SCAN+rVV10": [-3.8, -4.0, -4.2, -4.2], "rev-vdW-DF2": [-9.1, -8.3, -7.8, -7.3], "optB88-vdW": [-9.5, -8.7, -8.1, -7.6], "spread": [5.7, 4.7, 3.9, 3.4]}, "log10_rate_per_site_per_second_if_it_were_the_only_reaction": {"r²SCAN+rVV10": [-0.6, 0.3, 0.1, 0.1], "rev-vdW-DF2": [-4.7, -4.0, -3.5, -3.1], "optB88-vdW": [-5.1, -4.3, -3.7, -3.3], "spread": [4.5, 4.6, 3.8, 3.4]}}, {"equation": "toluidine → C₇H₈N* + H*, by N–H scission", "note": "By r²SCAN+rVV10 at 150 °C its H could return within a second, so its rate holds only if that H is carried off.", "vibrations": "calculated", "over_its_transition_state_from_the_bound_molecule": {"log10_prefactor_per_second_at_250_C": 12.6, "log10_rate_constant_per_second": {"r²SCAN+rVV10": [-0.6, 1.9, 3.6, 4.9], "rev-vdW-DF2": [-2.3, 0.5, 2.5, 3.9], "optB88-vdW": [-4.2, -1.0, 1.2, 2.8], "spread": [3.6, 2.9, 2.4, 2.1]}}, "log10_rate_per_site_per_second_if_it_were_the_only_reaction": {"r²SCAN+rVV10": [-0.6, 0.2, 0.0, -0.1], "rev-vdW-DF2": [-5.2, -4.4, -3.9, -3.4], "optB88-vdW": [-5.6, -4.8, -4.2, -3.7], "spread": [5.0, 5.0, 4.2, 3.6]}}]}, "run_times": ["placing of the adsorbate's starts, by geometry alone: 4 s on 4 vCPUs (AMD EPYC).", "relaxations with a learned potential, and not DFT, 2 runs (81 atoms): 1 to 30 s each on one shared H100.", "anneals by molecular dynamics, and relaxations with a learned potential, and not DFT, 3 runs (81 atoms): 31 to 64 s each on one shared H100.", "search for poses with the learned potential PET-MAD-S 1.6.0 and D3 (81 atoms): 1,317 s on 16 vCPUs (AMD EPYC).", "r²SCAN+rVV10 relaxation, with the learned potential PET-MAD choosing the steps, 9 runs (64 to 81 atoms): 88 to 744 s each on 16 vCPUs (AMD EPYC, Intel Xeon).", "r²SCAN+rVV10 single point, with a search for lower electronic states, 10 runs (64 to 81 atoms): 512 to 2,031 s each on 16 vCPUs (AMD EPYC, Intel Xeon).", "r²SCAN+rVV10 relaxation of a molecule in the DFT code, with the learned potential PET-MAD choosing the steps (17 atoms): 22 s on 8 vCPUs (AMD EPYC).", "r²SCAN+rVV10 single point of a molecule in the DFT code, with a search for lower electronic states (17 atoms): 60 s on 8 vCPUs (Intel Xeon).", "search for the step's paths with the learned potential PET-MAD and D3(BJ), 2 runs (81 atoms): 1,339 to 1,380 s each on 16 vCPUs (AMD EPYC).", "r²SCAN+rVV10 search for saddles and their ends in the DFT code, with the learned potential PET-MAD choosing the steps, 2 runs (81 atoms): 1,964 to 2,034 s each on 32 vCPUs (AMD EPYC, Intel Xeon).", "rev-vdW-DF2 single point of a molecule in the DFT code, with a search for lower electronic states (17 atoms): 80 s on 8 vCPUs (Intel Xeon).", "optB88-vdW single point of a molecule in the DFT code, with a search for lower electronic states (17 atoms): 80 s on 8 vCPUs (Intel Xeon).", "RPBE single point of a molecule in the DFT code, with a search for lower electronic states (17 atoms): 42 s on 8 vCPUs (Intel Xeon).", "rev-vdW-DF2 single point, with a search for lower electronic states, 3 runs (64 to 81 atoms): 217 to 1,319 s each on 16 vCPUs (AMD EPYC, Intel Xeon).", "optB88-vdW single point, with a search for lower electronic states, 3 runs (64 to 81 atoms): 224 to 1,131 s each on 16 vCPUs (AMD EPYC, Intel Xeon).", "RPBE single point, with a search for lower electronic states, 3 runs (64 to 81 atoms): 202 to 627 s each on 16 vCPUs (AMD EPYC).", "rev-vdW-DF2 single points on 3 structures in the DFT code, with a search for lower electronic states, 2 runs (81 atoms): 2,162 to 3,818 s each on 16 vCPUs (Intel Xeon).", "optB88-vdW single points on 3 structures in the DFT code, with a search for lower electronic states, 2 runs (81 atoms): 1,139 to 1,492 s each on 16 vCPUs (AMD EPYC).", "RPBE single points on 3 structures in the DFT code, with a search for lower electronic states, 2 runs (81 atoms): 1,159 to 3,217 s each on 16 vCPUs (AMD EPYC, Intel Xeon).", "r²SCAN+rVV10 force constants by finite differences in the DFT code, 11 runs (64 to 81 atoms): 260 to 8,111 s each on 16 vCPUs (AMD EPYC, Intel Xeon).", "r²SCAN+rVV10 force constants by finite differences in the DFT code (17 atoms): 1,597 s on 8 vCPUs (Intel Xeon)."]}